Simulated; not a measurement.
{"formula": "Zr5Ir3", "space_group": "P6_3/mcm", "property": "Mössbauer parameters", "of": {"nucleus": "193Ir"}, "method": {"name": "r²SCAN", "program": "dft", "known_error": "These runs use's own PAW data, which differ from the ground state's."}, "notes": ["Spin–orbit coupling is left out, which can move the gradients at and beside Ir. In our tests it moved some heavy elements' by next to nothing, and Bi's in Bi₂Se₃ by over half.", "The remaining notes are on the crystal's structure and ground state.", "A real form can lie above another if it is made at high pressure or temperature. DFT can also misrank two forms, as r²SCAN puts rutile above anatase, and hcp Co above bcc."], "values": {"sites": {"Ir": {"isomer_shift_mm_per_s": 2.15, "quadrupole_splitting_mm_per_s": 0.33, "Vzz_1e21_V_per_m2": 2.14, "asymmetry": 0.09, "Vzz_axis": "at right angles to c"}}}, "structure": {"cell": {"a": 8.039, "c": 5.52}, "sites": [["Zr", "4d", "1/3", "2/3", 0], ["Zr", "6g", 0.2427, 0, 0.25], ["Ir", "6g", 0.6024, 0, 0.25]], "relaxed_in": "r²SCAN", "starting_structure": "a calculated one from the Materials Project"}, "ground_state": {"method": "r²SCAN", "program": "dft", "energy_above_hull_meV_per_atom": 10, "magnetic_order": "none"}, "notes_on_the_results": {"notes": ["The parameters are for atoms at rest. Velocities are for the γ ray of 73 keV. The splitting has the sign of eQVzz, for the ground level's tabulated quadrupole moment Q of +751 mb (Stone, IAEA, INDC(NDS)-0833, 2021).", "At Ir, a coarser mesh of k-points changes the quadrupole splitting by 0.05 mm/s.", "By Löwdin's projections in the DFT code, Ir's d orbitals hold 7.98 electrons, and dxy + dx²−y² − (dxz + dyz)/2 − dz² is −0.02, with z along the axis of Vzz. These counts move charge from anions to cations, so they compare only between sites with like neighbours, and to about 0.03 electron. A positive imbalance makes Vzz more positive, but uneven p orbitals, which aren't counted, often outweigh it.", "The isomer shift is against Ir metal, from the density at the nucleus by a straight line that is fitted to the measured shifts of 7 sites. So few sites make the known error itself unsure, and five of them are complex ions, which we calculated in salts of our own choice.", "The remaining notes are on the crystal's structure and ground state.", "The crystal lies 10 meV per atom above another structure of this formula, one from the Materials Project in space group P6_122."]}, "run_times": {"this_property": ["r²SCAN single point with electric field gradients (16 atoms, 768 k-points): 1.9 min on 4 vCPUs (Intel Xeon).", "r²SCAN single point with electric field gradients on a coarser k-mesh as a check (16 atoms, 324 k-points): 67 s on 4 vCPUs (Intel Xeon).", "r²SCAN single point (16 atoms, 324 k-points): 28 s on 4 vCPUs (AMD EPYC).", "Together these used 14 vCPU-minutes."]}}